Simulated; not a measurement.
{"formula": "BaAg2InGe", "space_group": "Imm2", "property": "plasma frequency and Fermi velocity", "method": {"name": "r²SCAN", "program": "The DFT code and BoltzTraP2 26.3.1", "known_error": "In our tests on 28 metals, its plasma frequencies missed the measured ones by 13% in the median and were mostly too high, most of all in the magnets Fe and FeSn, at 1.7 and 2.6 times the measured."}, "notes": ["BoltzTraP2 interpolated the bands from 258 irreducible k-points. The sums over the Fermi surface are at 300 K, without spin–orbit coupling. The plasma frequency is Drude's, unscreened. All electrons are taken to have one mean free path λ, which isn't calculated. Correlations that make electrons heavier are left out."], "structure": {"cell": {"a": 4.501, "b": 4.681, "c": 11.822}, "sites": [["Ba", "2a", 0, 0, 0], ["Ag", "2a", 0, 0, 0.3852], ["Ag", "2b", 0, 0.5, 0.7274], ["In", "2b", 0, 0.5, 0.2508], ["Ge", "2a", 0, 0, 0.6108]], "relaxed_in": "r²SCAN", "starting_structure": "a calculated one from the Alexandria database"}, "values": {"plasma_frequency_eV": 4.0, "rms_fermi_velocity_1e5_m_per_s": 5.77, "resistivity_times_mean_free_path_1e-16_ohm_m2": 21.4, "lowest_plasma_frequency_eV": 3.28, "highest_plasma_frequency_eV": 4.54, "resistivity_times_mean_free_path_along_best_axis_1e-16_ohm_m2": 19.6, "resistivity_times_mean_free_path_along_worst_axis_1e-16_ohm_m2": 24.4}, "ground_state": {"method": "r²SCAN", "program": "dft", "energy_above_hull_meV_per_atom": 24, "magnetic_order": "none"}, "notes_on_the_results": {"notes": ["The plasma frequency is 4.54 eV along c, 4.09 along b and 3.28 along a, with a root mean square of 4.00. On their own k-mesh, these sums have 0.46 states per eV and atom at the Fermi level.", "The resistivity times λ is 19.6 × 10⁻¹⁶ Ω m² along c, 20.7 along b and 24.4 along a, with a harmonic mean of 21.4."]}, "run_times": {"this_property": ["r²SCAN single point with band energies, 2 runs (5 atoms, 432 k-points): 23 s (bands at 110 k-points) and 39 s (bands at 258 k-points) on 4 vCPUs (AMD EPYC).", "r²SCAN single point with band energies (5 atoms, 432 k-points, bands at 320 k-points): 17 s on 16 vCPUs (AMD EPYC).", "BoltzTraP2, band interpolation and Boltzmann transport, 2 runs (5 atoms, 3 bands): 9 s (110 irreducible k-points) and 9 s (258 irreducible k-points) on 4 vCPUs (AMD EPYC).", "Together these used 9.9 vCPU-minutes."]}}